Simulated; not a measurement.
{"formula": "LiZnAs", "space_group": "F-43m", "property": "electronic permittivity and Born charges", "method": {"name": "HSE06 perturbation theory, with the ions held, on the structure from r²SCAN", "program": "dft", "known_error": "In our tests of HSE06 on 19 crystals without moments, the electronic permittivity was typically 2% from the measured one, and at worst 35% too low."}, "notes": ["The indices and the reflectance, at normal incidence, hold well below the gap and above the vibrations, and the polarisability is by Clausius and Mossotti's relation.", "The structure's stability wasn't tested in HSE06.", "The remaining notes are on the crystal's structure and ground state.", "The gap in r²SCAN is typically 20 to 30% too narrow, by our tests."], "caution": "Some of these results are doubtful; see the notes after them.", "values": {"electronic_permittivity": 9.66, "refractive_index": 3.11, "principal_refractive_indices": [3.108, 3.108, 3.108], "birefringence": 0.0, "reflectance_below_the_gap": 0.263, "electronic_polarisability_Å3_per_formula_unit": 9.13, "electronic_permittivity_tensor": [[9.66, 0, 0], [0, 9.66, 0], [0, 0, 9.66]], "born_charges_e": [{"site": "Li", "mean": 1.01}, {"site": "Zn", "mean": 1.97}, {"site": "As", "mean": -2.98}]}, "structure": {"cell": {"a": 5.905}, "sites": [["Li", "4a", 0, 0, 0], ["Zn", "4b", 0.5, 0.5, 0.5], ["As", "4c", 0.25, 0.25, 0.25]], "relaxed_in": "r²SCAN", "starting_structure": "a calculated one from the Materials Project"}, "ground_state": {"method": "r²SCAN", "program": "dft", "energy_above_hull_meV_per_atom": 0, "magnetic_order": "none"}, "notes_on_the_results": {"notes": ["Where the gap without exact exchange is narrow or closed, as it is here, HSE06's electronic permittivity can be far off.", "The remaining notes are on the crystal's structure and ground state.", "Learned potentials relaxed some other structures of this formula and put them higher, and DFT didn't calculate them, so one may still be lower."]}, "run_times": {"this_property": ["HSE06 single point (3 atoms, 6×6×6 k-mesh): 7 s on 16 vCPUs (AMD EPYC).", "HSE06 DFPT permittivity and Born charges with their ground state (3 atoms, 6×6×6 k-mesh, 8×8×8 non-uniform k-mesh for the field's response in a reduced basis, 3×3×3 k-mesh for the exact exchange in that response): 69 s on 16 vCPUs (AMD EPYC).", "Together these used 20 vCPU-minutes."]}}